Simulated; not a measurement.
{"material": "amorphous SiO₂/largely crystalline HfO₂ with an oxide layer of 75% Lu and 25% Dy", "family": "dipole layers between amorphous silica and largely crystalline hafnia", "design": {"dopant": "Dy", "codopant": "Lu", "share": 75}, "added_cations_1e14_per_cm2": {"Dy": 1.81, "Lu": 5.44}, "method": "Learned potentials made this structure. NEP89 quenched the two films, and PET-MAD relaxed them, and then, with every mass set to 25 u, melted the middle of the stack at 5000 K, held it at 3200 K for 4.5 ps, cooled it to 1400 K in 9 ps and then to 100 K, and relaxed it. r²SCAN in our DFT code at 500 eV (PAW, Γ point, dipole correction) then relaxed it for up to 12 steps, towards 0.12 eV/Å. Atoms tagged 0 stayed where the potentials put them, and those tagged 2 moved as one body. The undoped stacks' and crystalline oxides' values were calculated beforehand in our DFT code, with the same PAW files. A threshold shift is the vacuum step of a blank, which is the same stack with a layer of HfO₂, less this stack's. The learned potential is poor for open 4f shells, so it melted Y in place of Dy, and only the DFT relaxation tells the two apart. There Dy is trivalent, with its 4f electrons held in the core, so their levels are left out of the gap.", "check_against_measurements": "This method missed its check: for six elements, differences between mean shifts were 0.32 V off, where 0.25 was allowed and predicting no change gives 0.44. That supports a large change's direction, and not its size. The other quantities are unchecked. Measured with Dy alone, in other stacks: about −0.25 V from a 1 nm cap, of which an unknown share reached the interface (Van Elshocht et al., Journal of Vacuum Science and Technology B 27, 209, 2009). No measured shift was compared for Lu.", "limits": "There is no silicon channel, gate metal or fixed charge, and the layer was put at the interface by hand. The potentials have no explicit long-range electrostatics. PET-MAD's energies favour large dipoles more than r²SCAN's do, so it probably exaggerates differences between layers. The slab's free faces can set its gap. The melt's height is fixed by an assumed volume for each oxide, which the added thickness mostly repeats.", "note": "This is one small glass. Its step scatters from glass to glass by 0.6 to 1.2 V, depending on the layer, so only the mean of many is a prediction. A state's shares are as our DFT code divides it among the atoms, and another division would give other shares.", "caution": "Some of these results are doubtful; see the notes after them.", "zero_of_the_shifts": "The blank only adds HfO₂ to HfO₂, which should shift nothing, yet its vacuum step lies 0.26 ± 0.05 V from that of the stack with no layer, for an unknown cause. So the zero of these shifts is unsure by about that much, and those from the blank were mostly more negative than the measured ones.", "threshold_shift_of_all_cells_V": {"mean": -0.384, "standard_error": 0.072, "cells": 127, "mean_from_the_stack_with_no_layer": -0.117}, "r2SCAN": {"vacuum_step_hafnia_less_silica_eV": -0.866, "slab_gap_eV": 4.448, "highest_filled_state_shares": {"Si": 0.01, "O": 0.92, "Hf": 0.03, "Lu": 0.02, "Dy": 0.02}, "lowest_empty_state_shares": {"Si": 0.14, "O": 0.59, "Hf": 0.07, "Lu": 0.18, "Dy": 0.02}, "threshold_shift_V": -1.156, "largest_force_left_eV_per_angstrom": 0.583, "dopants": {"Dy": {"effective_coordination_number": 4.06, "oxygen_bond_angstrom": 2.164, "share_of_its_oxygens_on_Si": 0.5, "share_of_its_oxygens_on_Hf": 0.25}, "Lu": {"effective_coordination_number": 5.33, "oxygen_bond_angstrom": 2.214, "share_of_its_oxygens_on_Si": 0.72, "share_of_its_oxygens_on_Hf": 0.28}}, "Si_O_Si_bridges": 39, "oxygens_on_one_Si": 18, "O_O_bonds": 0}, "structure_from_the_learned_potentials": {"cell_angstrom": [10.5, 10.5, 29.0], "elements": "Si O Si O Si O Si Si O O O Si O Si O O O Si O O O O Si O Si O O O O Si O O O O O O Si Si Si Si Si O O O O O Si O O O O O O O O O Si O O O Si Si O O O Si O Si O O Si Si O O Hf Hf O O Hf O Hf O O O O Hf Hf O Hf O Hf O O Hf O O O O O Hf O Hf O O O O Hf O O O O Hf O O Hf O O Hf Hf O O Hf O Hf Hf O Hf O O O Hf O O O Hf O O O O O O Hf Hf O O Lu O Dy Lu O O O O Lu Lu Dy O O O O O O Lu Lu", "tags": "01010000111111011111110110011001001011101000011110000010000101001101001012122112212112211222111221112121111122121111221112221212122122122212122211111111111111111111", "positions_angstrom": [[3.743, 9.258, 7.27], [5.51, 3.288, 10.851], [0.996, 9.025, 6.429], [4.034, 1.099, 10.656], [5.669, 6.847, 7.436], [3.729, 0.395, 7.484], [1.188, 6.043, 6.109], [9.689, 3.949, 5.878], [6.772, 7.216, 13.533], [9.103, 1.298, 13.003], [7.387, 3.785, 12.541], [8.676, 1.452, 9.34], [1.449, 7.362, 10.235], [1.561, 3.875, 10.829], [6.398, 7.084, 8.862], [6.744, 3.101, 18.194], [9.436, 1.806, 16.048], [0.268, 5.826, 14.058], [0.358, 4.475, 9.842], [8.941, 0.41, 10.622], [4.562, 10.435, 13.37], [1.526, 0.669, 16.242], [3.985, 4.706, 6.231], [7.99, 9.41, 12.578], [1.928, 9.626, 16.277], [5.349, 4.508, 5.305], [6.988, 3.467, 7.139], [6.57, 1.073, 12.082], [3.099, 7.775, 12.311], [10.188, 5.199, 8.544], [9.614, 4.097, 7.505], [9.668, 6.946, 14.666], [8.946, 6.193, 8.828], [3.477, 3.138, 6.469], [2.207, 5.189, 11.612], [4.702, 2.614, 8.551], [7.103, 3.62, 10.964], [7.095, 8.104, 12.176], [4.256, 2.567, 10.096], [4.295, 1.884, 7.166], [5.553, 1.26, 13.45], [2.595, 9.152, 6.121], [4.532, 5.652, 7.481], [8.241, 4.316, 5.173], [0.747, 9.041, 8.04], [2.884, 3.417, 10.015], [1.916, 6.8, 11.738], [7.938, 7.396, 10.99], [7.102, 5.07, 10.282], [8.18, 1.117, 6.134], [0.695, 7.567, 5.762], [9.844, 1.242, 8.144], [0.072, 10.287, 5.941], [0.232, 5.026, 5.292], [1.672, 9.893, 10.531], [2.716, 5.594, 5.706], [6.854, 4.629, 5.987], [5.634, 1.477, 6.354], [7.288, 1.22, 8.545], [6.645, 1.21, 14.675], [9.772, 1.103, 6.492], [8.055, 0.459, 12.114], [5.046, 8.304, 6.934], [3.22, 8.6, 8.663], [8.31, 2.809, 10.178], [7.621, 6.451, 9.72], [6.85, 6.189, 6.497], [1.683, 8.733, 9.372], [0.929, 5.877, 7.72], [10.278, 2.436, 5.694], [10.065, 8.579, 14.769], [7.044, 1.832, 7.049], [7.021, 8.432, 19.504], [3.077, 3.121, 21.815], [5.574, 1.432, 18.692], [1.828, 6.613, 23.401], [5.932, 4.868, 23.825], [2.117, 9.254, 17.867], [2.954, 10.026, 19.653], [0.682, 4.864, 23.827], [1.829, 3.115, 23.401], [4.145, 1.347, 20.189], [8.327, 3.115, 21.815], [7.042, 0.093, 17.993], [9.523, 3.284, 18.218], [9.74, 8.363, 22.297], [7.079, 3.116, 23.402], [4.232, 6.569, 18.016], [2.744, 2.981, 19.578], [0.684, 8.364, 23.821], [4.491, 8.367, 22.297], [5.606, 10.117, 22.011], [6.989, 4.911, 19.98], [5.586, 4.806, 18.562], [1.483, 3.318, 17.893], [0.684, 1.366, 23.824], [8.326, 6.619, 21.814], [9.45, 1.414, 20.13], [1.738, 4.805, 19.959], [5.534, 8.318, 18.132], [3.125, 4.869, 23.773], [8.099, 6.652, 19.633], [0.354, 6.612, 22.011], [6.927, 1.384, 20.136], [4.238, 8.268, 20.051], [1.641, 8.316, 20.021], [8.293, 10.251, 19.66], [9.462, 8.397, 20.105], [0.356, 3.116, 22.011], [3.075, 10.115, 21.813], [9.812, 10.172, 18.138], [9.741, 4.864, 22.298], [4.288, 4.972, 20.124], [6.808, 6.406, 17.895], [0.262, 1.631, 17.59], [1.75, 1.174, 19.265], [8.376, 1.369, 23.773], [1.827, 10.114, 23.398], [0.3, 8.3, 18.486], [8.609, 8.898, 15.415], [4.517, 10.156, 18.277], [9.741, 1.366, 22.297], [5.933, 1.366, 23.826], [7.077, 6.616, 23.4], [8.178, 3.106, 19.721], [3.126, 8.366, 23.772], [2.903, 6.609, 19.712], [3.125, 1.368, 23.766], [5.931, 8.358, 16.16], [8.373, 4.867, 23.77], [4.491, 4.867, 22.298], [9.502, 4.929, 20.165], [8.376, 8.366, 23.773], [8.325, 10.117, 21.816], [0.288, 4.884, 18.562], [5.605, 3.116, 22.012], [3.076, 6.616, 21.814], [5.934, 8.369, 23.824], [4.418, 6.24, 14.78], [0.352, 10.115, 22.011], [1.56, 6.54, 18.064], [4.493, 1.366, 22.295], [7.079, 10.116, 23.402], [5.605, 6.618, 22.01], [10.039, 4.445, 13.815], [8.568, 3.152, 14.306], [0.212, 9.532, 13.662], [5.606, 4.674, 13.689], [4.741, 8.261, 14.083], [0.593, 8.599, 16.114], [1.027, 2.566, 11.63], [9.531, 6.635, 18.153], [4.834, 2.683, 13.562], [0.476, 0.59, 12.031], [3.913, 9.71, 11.357], [7.936, 0.272, 16.056], [4.269, 3.103, 18.267], [0.673, 6.754, 12.773], [3.067, 8.791, 15.477], [1.428, 5.686, 15.15], [7.203, 4.742, 15.138], [5.622, 8.539, 11.728], [7.52, 6.842, 15.619], [2.873, 6.669, 16.155]]}, "structure_after_r2SCAN": {"cell_angstrom": [10.5, 10.5, 29.0], "elements": "Si O Si O Si O Si Si O O O Si O Si O O O Si O O O O Si O Si O O O O Si O O O O O O Si Si Si Si Si O O O O O Si O O O O O O O O O Si O O O Si Si O O O Si O Si O O Si Si O O Hf Hf O O Hf O Hf O O O O Hf Hf O Hf O Hf O O Hf O O O O O Hf O Hf O O O O Hf O O O O Hf O O Hf O O Hf Hf O O Hf O Hf Hf O Hf O O O Hf O O O Hf O O O O O O Hf Hf O O Lu O Dy Lu O O O O Lu Lu Dy O O O O O O Lu Lu", "tags": "01010000111111011111110110011001001011101000011110000010000101001101001012122112212112211222111221112121111122121111221112221212122122122212122211111111111111111111", "positions_angstrom": [[3.743, 9.258, 7.27], [5.524, 3.689, 10.655], [0.996, 9.025, 6.429], [4.0, 1.439, 10.752], [5.669, 6.847, 7.436], [3.729, 0.395, 7.484], [1.188, 6.043, 6.109], [9.689, 3.949, 5.878], [6.79, 7.301, 13.084], [9.054, 1.403, 12.983], [7.366, 3.729, 12.474], [8.671, 1.581, 9.285], [1.303, 7.475, 10.311], [1.603, 4.001, 10.745], [6.398, 7.084, 8.862], [6.888, 3.375, 17.414], [9.243, 1.819, 15.694], [0.308, 5.696, 14.093], [0.325, 4.548, 9.866], [8.96, 0.605, 10.589], [4.563, 10.601, 13.026], [1.376, 0.853, 15.496], [3.985, 4.706, 6.231], [7.825, 9.666, 12.566], [1.967, 9.884, 15.617], [5.349, 4.508, 5.305], [6.988, 3.467, 7.139], [6.544, 1.303, 11.773], [3.249, 7.965, 11.964], [10.188, 5.199, 8.544], [9.614, 4.097, 7.505], [9.659, 6.888, 14.278], [8.946, 6.193, 8.828], [3.477, 3.138, 6.469], [2.302, 5.31, 11.475], [4.702, 2.614, 8.551], [7.151, 3.812, 10.894], [7.127, 8.345, 11.876], [4.251, 2.832, 10.059], [4.295, 1.884, 7.166], [5.432, 1.494, 13.097], [2.595, 9.152, 6.121], [4.532, 5.652, 7.481], [8.241, 4.316, 5.173], [0.747, 9.041, 8.04], [2.87, 3.628, 9.813], [2.056, 6.907, 11.699], [8.129, 7.851, 10.701], [7.303, 5.405, 10.65], [8.18, 1.117, 6.134], [0.695, 7.567, 5.762], [9.844, 1.242, 8.144], [0.072, 10.287, 5.941], [0.232, 5.026, 5.292], [1.721, 10.046, 10.398], [2.716, 5.594, 5.706], [6.854, 4.629, 5.987], [5.634, 1.477, 6.354], [7.288, 1.22, 8.545], [6.491, 1.51, 14.352], [9.772, 1.103, 6.492], [8.007, 0.683, 12.006], [5.046, 8.304, 6.934], [3.22, 8.6, 8.663], [8.279, 3.017, 9.982], [7.698, 6.633, 9.716], [6.85, 6.189, 6.497], [1.662, 8.776, 9.376], [0.929, 5.877, 7.72], [10.278, 2.436, 5.694], [10.161, 8.502, 14.312], [7.044, 1.832, 7.049], [7.218, 8.715, 18.884], [3.319, 3.415, 21.032], [5.729, 1.717, 17.896], [2.07, 6.907, 22.618], [6.173, 5.161, 23.042], [2.188, 9.607, 17.201], [3.108, 10.322, 18.919], [0.924, 5.158, 23.045], [2.071, 3.409, 22.618], [4.379, 1.652, 19.418], [8.568, 3.408, 21.032], [7.072, 0.154, 17.288], [9.59, 3.719, 17.288], [9.982, 8.657, 21.514], [7.32, 3.409, 22.619], [4.325, 6.878, 17.223], [2.905, 3.238, 18.816], [0.926, 8.658, 23.039], [4.733, 8.661, 21.514], [5.847, 10.411, 21.229], [7.182, 5.17, 19.172], [5.741, 5.089, 17.751], [1.567, 3.416, 17.236], [0.925, 1.659, 23.041], [8.567, 6.912, 21.032], [9.696, 1.768, 19.129], [1.981, 5.068, 19.099], [5.726, 8.715, 17.501], [3.366, 5.162, 22.99], [8.3, 6.903, 18.904], [0.596, 6.906, 21.229], [7.159, 1.662, 19.298], [4.48, 8.568, 19.28], [1.869, 8.636, 19.378], [8.422, 10.479, 18.898], [9.643, 8.636, 19.422], [0.598, 3.409, 21.228], [3.317, 10.408, 21.031], [9.921, 10.315, 17.475], [9.983, 5.157, 21.515], [4.539, 5.286, 19.354], [6.901, 6.79, 17.267], [0.218, 1.833, 17.097], [1.904, 1.416, 18.662], [8.617, 1.663, 22.99], [2.069, 10.408, 22.616], [0.458, 8.554, 17.868], [8.797, 8.872, 15.059], [4.6, 10.477, 17.487], [9.983, 1.66, 21.514], [6.175, 1.659, 23.044], [7.319, 6.91, 22.617], [8.364, 3.442, 18.89], [3.367, 8.659, 22.989], [3.114, 6.89, 18.977], [3.367, 1.661, 22.984], [6.085, 8.674, 15.476], [8.614, 5.16, 22.987], [4.733, 5.16, 21.515], [9.744, 5.198, 19.358], [8.618, 8.66, 22.99], [8.567, 10.411, 21.033], [0.518, 5.16, 17.618], [5.846, 3.41, 21.23], [3.318, 6.91, 21.032], [6.176, 8.662, 23.041], [4.286, 6.409, 14.231], [0.594, 10.408, 21.228], [1.711, 6.93, 17.5], [4.735, 1.659, 21.513], [7.321, 10.41, 22.619], [5.846, 6.911, 21.227], [10.075, 4.386, 13.634], [8.415, 3.306, 14.296], [0.169, 9.439, 13.128], [5.505, 4.832, 13.305], [4.82, 8.447, 13.64], [0.806, 8.609, 15.517], [1.121, 2.701, 11.554], [9.655, 6.939, 17.393], [4.651, 2.883, 13.174], [0.483, 0.747, 11.938], [3.96, 9.926, 11.006], [7.901, 0.225, 15.3], [4.403, 3.399, 17.481], [1.236, 6.734, 13.158], [3.141, 9.055, 14.875], [1.118, 5.5, 15.492], [6.986, 4.93, 14.903], [5.703, 8.784, 11.317], [7.562, 7.015, 15.172], [2.786, 6.944, 15.582]]}, "notes_on_the_results": {"known_limit": "Where our DFT code holds a lanthanide's 4f shell in the core, it uses pslibrary's PAW files with an added f projector. That projector was set by agreement with VASP, so a repeat in VASP isn't wholly independent. "}, "run_times": ["melt and quench of 2 cells with the learned potential PET-MAD, 64 runs (164 atoms): 2,667 to 5,602 s each on 4 vCPUs (AMD EPYC, Intel Xeon).", "r²SCAN relaxation in our DFT code, 127 runs (164 atoms): 112 to 2,844 s each on 16 vCPUs (AMD EPYC, Intel Xeon).", "HSE06 single point in our DFT code, 4 runs (164 atoms): 563 to 2,771 s each on 16 vCPUs (AMD EPYC, Intel Xeon)."]}